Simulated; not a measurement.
{"guest": "Ge", "face": "TiSi(210)", "about": "Ge in place of Ti, from the face inwards. That bears on whether it gathers at the face of a growing film of TiSi, or is buried in it. The face was cut from the crystal with a = 6.52, b = 3.63, c = 4.99 Å, with Si and Ti outermost.", "method": "Plane-wave PAW DFT in VASP 6.6.1, with its usual datasets at 450 eV. rev-vdW-DF2 made the structures, from the proposals of the learned potential PET-MAD. RPBE, BEEF-vdW and r²SCAN+rVV10 are single points on those, with all lengths scaled to each one's own lattice. The face is an ideal one, in a small cell with no other defect, and energies are electronic unless they say otherwise. The slab is Ti40Si40, 10.6 Å thick with its lowest 24 atoms held, in a cell of 0.97 nm² by 24 Å. Its k-mesh is 2×2 shifted for structures and 3×4 shifted for energies, which are extrapolated from a Gaussian smearing of 0.2 eV, and have a dipole correction. The slab's runs have no spin, and each state was tested for a magnet from one start in rev-vdW-DF2. Against rev-vdW-DF2's, lengths are +1.0% in RPBE, +0.1% in BEEF-vdW, -0.2% in r²SCAN+rVV10. The guest is counted from solid Ge, and the atom that it replaces from solid Ti, which needn't be in equilibrium with this compound.", "search": "One Ti atom was replaced in each of 4 of its planes. At each site, PET-MAD relaxed 32 starts up to 1.5 Å off the site, and DFT the lowest one or two that stayed within 2.4 Å of it and left the other atoms on theirs. Any structure in which whole planes of the film had slid was set aside, even if lower, since these values are for the unfaulted film. The guest may be lower between the atoms, on top of the face, or where a neighbour has filled the site, none of which is sought here, and nor is any barrier.", "known_errors": ["Our check against measurements, mostly quoted ones, had only lone atoms in pure metals, with no halogen and only two on a lattice site. It added the interstitials' zero-point energies. For the deepest H's energy against the enthalpy of solution in the bulk, in 14 cases (H), rev-vdW-DF2 was off by a mean 0.11 eV (24% of their mean size), and by 21% in the changes between them, which met our mark. The first figure is 42% in RPBE, 52% in BEEF-vdW and 23% in r²SCAN+rVV10. For the face's state against the deepest, beside the enthalpy of segregation, in 15 cases (C, S, Si and H), rev-vdW-DF2 was off by a mean 0.29 eV (23% of their mean size), and by 56% in the changes between them, which missed our mark. The first figure is 25% in RPBE, 25% in BEEF-vdW and 30% in r²SCAN+rVV10. Those on a lattice site were off by 0.70 eV (50%) and 0.75 eV (79%), against measurements that we had marked beforehand as weak.", "In random samples, the differences between a case's states and tops moved by a mean 0.01 eV (1% of their mean size) and at most 0.10 eV, in 174 cases, with two more k-points each way in rev-vdW-DF2. Lone atoms' formation energies then moved by a mean 0.01 eV (1% of their mean size) and at most 0.14 eV, in 171 cases. The Bader charges' grid wasn't tested.", "Our DFT code, a second code with its own datasets, differed on the energies between states and tops by a mean 0.02 eV (1% of their mean size) and at most 0.14 eV, in 122 cases, and in r²SCAN+rVV10 by a mean 0.02 eV (1% of their mean size) and at most 0.15 eV, in 122 cases. It didn't repeat the formation energies.", "On lattice sites, a larger slab moved those differences in rev-vdW-DF2 by a mean 0.11 eV (13% of their mean size) and at most 0.53 eV, in 18 cases, and the formation energies by a mean 0.09 eV (5% of their mean size) and at most 0.59 eV, in 20 cases.", "Between the atoms, a larger slab moved those differences in rev-vdW-DF2 by a mean 0.08 eV (4% of their mean size) and at most 0.37 eV, in 9 cases, and the formation energies by a mean 0.05 eV (4% of their mean size) and at most 0.20 eV, in 9 cases.", "With three times the starts, on the same potential, 1 of 119 states and 1 of 15 tops were new or over 0.05 eV lower."], "sites": [{"site_under_the_outermost_atoms_Å": 0.4, "the_guest_lies": "in the site", "formation_energy_eV": {"rev-vdW-DF2": 1.97, "RPBE": 2.0, "BEEF-vdW": 2.04, "r²SCAN+rVV10": 2.33, "range": "0.36 eV, 17% of their mean size", "signs": "agree"}, "energy_over_that_at_5.1_Å_eV": {"rev-vdW-DF2": -2.1, "RPBE": -1.98, "BEEF-vdW": -2.11, "r²SCAN+rVV10": -2.22, "range": "0.24 eV, 11% of their mean size", "signs": "agree"}, "in_rev-vdW-DF2": {"move_off_the_site_Å": 0.31, "height_over_the_clean_face's_outermost_atoms_Å": -0.24, "nearest_neighbours_Å": {"Si": [2.53, 2.64, 2.65, 2.73, 2.77], "Ti": [2.99]}, "bader_charge_e": -0.05, "largest_move_of_a_film_atom_Å": 0.19, "it_and_its_neighbours_Å": "Ge 0.00 0.00 -0.24; Si -1.47 2.00 -0.76; Si 1.10 -0.84 -2.48; Si -1.44 -2.22 -0.03; Si 2.50 1.09 -0.05; Si 0.89 -2.58 -0.73; Ti -2.93 -0.20 -0.83"}}, {"site_under_the_outermost_atoms_Å": 0.8, "the_guest_lies": "in the site", "formation_energy_eV": {"rev-vdW-DF2": 2.69, "RPBE": 2.7, "BEEF-vdW": 2.76, "r²SCAN+rVV10": 3.11, "range": "0.42 eV, 15% of their mean size", "signs": "agree"}, "energy_over_that_at_5.1_Å_eV": {"rev-vdW-DF2": -1.38, "RPBE": -1.28, "BEEF-vdW": -1.4, "r²SCAN+rVV10": -1.43, "range": "0.15 eV, 11% of their mean size", "signs": "agree"}, "in_rev-vdW-DF2": {"move_off_the_site_Å": 0.38, "height_over_the_clean_face's_outermost_atoms_Å": -0.58, "nearest_neighbours_Å": {"Si": [2.55, 2.59, 2.69, 2.87, 2.93, 3.09], "Ti": [2.92]}, "bader_charge_e": -0.09, "largest_move_of_a_film_atom_Å": 0.24, "it_and_its_neighbours_Å": "Ge 0.00 0.00 -0.58; Si 2.54 -0.17 -0.62; Si -0.83 2.34 0.18; Si -0.08 -0.24 -3.26; Si -2.54 -1.32 -0.83; Ti 1.84 2.26 -0.38; Si 1.64 -2.34 0.08; Si -2.32 0.29 -2.60"}}, {"site_under_the_outermost_atoms_Å": 3.1, "the_guest_lies": "beside or over the vacancy, rather than in it", "formation_energy_eV": {"rev-vdW-DF2": 3.37, "RPBE": 3.42, "BEEF-vdW": 3.57, "r²SCAN+rVV10": 3.76, "range": "0.39 eV, 11% of their mean size", "signs": "agree"}, "energy_over_that_at_5.1_Å_eV": {"rev-vdW-DF2": -0.69, "RPBE": -0.56, "BEEF-vdW": -0.59, "r²SCAN+rVV10": -0.79, "range": "0.23 eV, 35% of their mean size", "signs": "agree"}, "in_rev-vdW-DF2": {"move_off_the_site_Å": 1.22, "height_over_the_clean_face's_outermost_atoms_Å": -2.05, "nearest_neighbours_Å": {"Si": [2.49, 2.55, 2.57, 3.0], "Ti": [2.5, 2.65, 2.75, 2.92]}, "bader_charge_e": -0.5, "largest_move_of_a_film_atom_Å": 1.05, "it_and_its_neighbours_Å": "Ge 0.00 0.00 -2.05; Si 1.88 -1.54 -2.59; Ti -0.22 1.74 -0.27; Si 0.45 -0.65 0.37; Si -2.07 -0.77 -3.36; Ti -2.21 -0.72 -0.77; Ti -0.46 -2.64 -2.68; Ti 2.61 0.42 -0.81; Si -0.41 2.93 -2.54"}}, {"site_under_the_outermost_atoms_Å": 5.1, "the_guest_lies": "in the site", "formation_energy_eV": {"rev-vdW-DF2": 4.07, "RPBE": 3.99, "BEEF-vdW": 4.15, "r²SCAN+rVV10": 4.55, "range": "0.56 eV, 13% of their mean size", "signs": "agree"}, "in_rev-vdW-DF2": {"move_off_the_site_Å": 0.34, "height_over_the_clean_face's_outermost_atoms_Å": -5.27, "nearest_neighbours_Å": {"Si": [2.41, 2.6, 2.61, 2.73, 2.74, 2.9, 2.94]}, "bader_charge_e": -0.08, "largest_move_of_a_film_atom_Å": 0.18, "it_and_its_neighbours_Å": "Ge 0.00 0.00 -5.27; Si -1.48 1.83 -5.79; Si -1.30 -2.23 -4.93; Si 1.13 -1.00 -7.40; Si 0.14 -0.25 -2.56; Si 2.57 0.90 -4.95; Si 1.08 1.84 -3.30; Si 0.91 -2.75 -5.74"}}], "run_times": ["rev-vdW-DF2 single points on a crystal at several volumes in VASP, 3 runs (2 to 8 atoms): 539 to 756 s each on 16 vCPUs (AMD EPYC, Intel Xeon).", "RPBE single points on a crystal at several volumes in VASP, 3 runs (2 to 8 atoms): 40 to 211 s each on 16 vCPUs (AMD EPYC, Intel Xeon).", "BEEF-vdW single points on a crystal at several volumes in VASP, 3 runs (2 to 8 atoms): 414 to 566 s each on 16 vCPUs (AMD EPYC, Intel Xeon).", "r²SCAN+rVV10 single points on a crystal at several volumes in VASP, 3 runs (2 to 8 atoms): 160 to 863 s each on 16 vCPUs (AMD EPYC).", "a search with the learned potential PET-MAD, 5 runs (80 atoms): 49 to 83 s each on 16 vCPUs (AMD EPYC, Intel Xeon).", "rev-vdW-DF2 relaxation of a slab in VASP, with the learned potential PET-MAD choosing the steps, 7 runs (80 atoms): 752 to 3,341 s each on 16 vCPUs (AMD EPYC, Intel Xeon).", "rev-vdW-DF2 single point on a slab in VASP, with Bader's charges by critic2, 5 runs (80 atoms): 3,851 to 5,621 s each on 16 vCPUs (AMD EPYC).", "RPBE, BEEF-vdW and r²SCAN+rVV10 single points on a slab in VASP, 5 runs (80 atoms): 6,242 to 26,301 s each on 16 vCPUs (AMD EPYC, Intel Xeon).", "rev-vdW-DF2 test for spin in VASP, 5 runs (80 atoms): 1,394 to 10,237 s each on 16 vCPUs (AMD EPYC, Intel Xeon)."]}